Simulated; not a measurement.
{"formula": "Mg2Co5P3", "space_group": "Cmc2_1", "property": "orbital make-up of the electronic states", "method": {"name": "r²SCAN, with Löwdin's projections of the states", "program": "our DFT code", "known_error": "In our tests on 61 crystals, our DFT code and VASP agreed within 0.05 eV on a centre and 1 point on a share nine times in ten, but another choice of orbitals often changes a share by 10 to 60% of itself, and typically moves a centre by 0.1 eV, or by 0.3 for an early metal's d and 0.7 for a metal's p."}, "notes": ["Our DFT code projects the states on free atoms' orbitals, made orthogonal by Löwdin's method, and our own script averages over energy, so counts and shares are approximate.", "A shell's centre is the mean energy of the middle 80% of its filled states, over all its element's atoms, and its marks are the means around their 10% and 90% points. Its count includes its share of the bonds, so a formally empty shell has one too.", "Energies are from the Fermi level, and states are counted down to −12 eV, or −17 for P 3p. A shell may have gaps between its marks, so its centre is a mean and needn't be a level. Weight in a distant band can pull a mark far out, and the centre too.", "Densities of states are of both spins, and are converged to about 5%, except beside narrow peaks and in dips. Those at the Fermi level are averaged over about 0.1 eV, so beside a steep edge they take in its tail.", "The rest of the states lies in shells that aren't named, such as most elements' outer s, or in no orbital, as between the atoms. Most metals' empty p shells aren't projected on, so their neighbours' counts and shares take in part of that weight.", "The remaining notes are on the crystal's structure and ground state.", "r²SCAN puts the magnetic metals Cr, Fe and Co too low in energy beside many of their compounds, so one that has been made can seem unstable, most of all where that element is among its competing phases.", "r²SCAN can give a metal moments that are too large, or that the real one lacks, and can choose the wrong order."], "caution": "The crystal's structure or ground state is in some doubt; see the notes after the results.", "values": {"filled_shells": {"Co 3d": {"electrons_per_atom": 8.0, "centre_eV": -2.16, "lower_mark_eV": -4.6, "upper_mark_eV": -0.7}, "P 3p": {"electrons_per_atom": 4.0, "centre_eV": -5.46, "lower_mark_eV": -7.4, "upper_mark_eV": -2.5}}, "states_at_the_fermi_level_per_eV_per_atom": 0.29, "mean_states_per_eV_per_atom_in_ranges_from_the_fermi_level": {"−1.5 to 0 eV": 0.98, "−0.3 to 0 eV": 0.44, "0 to 0.3 eV": 0.34, "0 to 1.5 eV": 0.53}, "shares_at_the_fermi_level_percent": {"Co 3d": 71, "P 3p": 16, "the rest": 13}, "states_at_the_fermi_level_per_eV_per_atom_of_its_element": {"Co 3d": 0.42, "P 3p": 0.16}}, "structure": {"cell": {"a": 3.689, "b": 21.768, "c": 5.937}, "sites": [["Mg", "4a", 0, 0.0208, 0.001], ["Mg", "4a", 0, 0.3259, 0], ["Co", "4a", 0, 0.0946, 0.3717], ["Co", "4a", 0, 0.2077, 0.8073], ["Co", "4a", 0, 0.2096, 0.2184], ["Co", "4a", 0, 0.3714, 0.5235], ["Co", "4a", 0, 0.4427, 0.1596], ["P", "4a", 0, 0.1096, 0.7425], ["P", "4a", 0, 0.2704, 0.5136], ["P", "4a", 0, 0.454, 0.7865]], "relaxed_in": "r²SCAN", "starting_structure": "a calculated one from the Alexandria database"}, "ground_state": {"method": "r²SCAN", "program": "our DFT code", "energy_above_hull_meV_per_atom": 119, "magnetic_order": "antiferromagnetic", "kind_of_order_is_decided_in_this_method": false}, "notes_on_the_results": {"notes": ["Within 1.5 eV of the Fermi level the density of states, per eV and atom and averaged over about 0.1 eV, is highest (1.55) at −1.35 eV. Within 1.5 eV of the Fermi level it is lowest (0.28) at +0.10 eV.", "The remaining notes are on the crystal's structure and ground state.", "The magnetic order is undecided, since the lowest states are too close to rank with confidence."]}, "run_times": {"this_property": ["Our DFT code, r²SCAN single point with density of states (40 atoms, 180 k-points, 594-point k-mesh for the density of states, spin-polarised): 21 min on 16 vCPUs (Intel Xeon)."]}}